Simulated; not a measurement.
{"formula": "Sc8CAs3Se4", "space_group": "R-3m", "property": "plasma frequency and Fermi velocity", "method": {"name": "r²SCAN", "program": "The DFT code and BoltzTraP2 26.3.1", "known_error": "In our tests on 28 metals, its plasma frequencies missed the measured ones by 13% in the median and were mostly too high, most of all in the magnets Fe and FeSn, at 1.7 and 2.6 times the measured."}, "notes": ["BoltzTraP2 interpolated the bands from 189 irreducible k-points. The sums over the Fermi surface are at 300 K, without spin–orbit coupling. The plasma frequency is Drude's, unscreened. All electrons are taken to have one mean free path λ, which isn't calculated. Correlations that make electrons heavier are left out."], "structure": {"cell": {"a": 7.584, "c": 18.797}, "sites": [["Sc", "6c", 0, 0, 0.2543], ["Sc", "18h", 0.1519, 0.8481, 0.0727], ["C", "3a", 0, 0, 0], ["As", "9e", 0.5, 0, 0], ["Se", "3b", 0, 0, 0.5], ["Se", "9d", 0.5, 0, 0.5]], "relaxed_in": "r²SCAN", "starting_structure": "a calculated one from the Alexandria database"}, "values": {"plasma_frequency_eV": 3.69, "rms_fermi_velocity_1e5_m_per_s": 5.17, "resistivity_times_mean_free_path_1e-16_ohm_m2": 19.3, "lowest_plasma_frequency_eV": 3.35, "highest_plasma_frequency_eV": 3.84, "resistivity_times_mean_free_path_along_best_axis_1e-16_ohm_m2": 17.8, "resistivity_times_mean_free_path_along_worst_axis_1e-16_ohm_m2": 23.2}, "ground_state": {"method": "r²SCAN", "program": "dft", "energy_above_hull_meV_per_atom": 31, "magnetic_order": "none"}, "notes_on_the_results": {"notes": ["The plasma frequency is 3.84 eV in the ab plane and 3.35 along c, with a root mean square of 3.69. On their own k-mesh, these sums have 0.38 states per eV and atom at the Fermi level.", "The resistivity times λ is 17.8 × 10⁻¹⁶ Ω m² in the ab plane and 23.2 along c, with a harmonic mean of 19.3."]}, "run_times": {"this_property": ["r²SCAN single point with band energies, 5 runs (16 atoms, 196 k-points): from 10 s (bands at 32 k-points) to 41 s (bands at 320 k-points) on 16 vCPUs (AMD EPYC), summing to 2.2 min.", "BoltzTraP2, band interpolation and Boltzmann transport, 3 runs (16 atoms, 6 bands): from 3 s (32 irreducible k-points) to 3 s (189 irreducible k-points) on 4 vCPUs (Intel Xeon), summing to 9 s.", "Together these used 36 vCPU-minutes."]}}